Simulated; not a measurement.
{"title": "A matched pair for the selective deposition of Mo: Mo(CO)₆, with OctSH as the inhibitor, on Mo(110) and on Si₃N₄", "precursor": "Mo(CO)₆ [hexacarbonylmolybdenum]", "inhibitor": "OctSH [1-octanethiol]", "co-reactant": "H₂ [hydrogen]", "series": ["Selective deposition: Mo(CO)₆ [hexacarbonylmolybdenum], after each inhibitor, on two surfaces. The first is bare Mo(110), and the second is amorphous Si₃N₄ with 4.3 NH₂ and 4.3 NH per nm²"], "method": "Plane-wave PAW DFT, on periodic slabs. Learned potentials quenched any glass and proposed the poses and paths, and r²SCAN+rVV10 refined the lowest, so it gives the structures, bond lengths and charges. The other functionals' energies are single points on those structures, with hybrids only where the slab has a gap. A lower pose or path may exist, and only a few sorts of first reaction were searched. On a layer those were up to three sorts at what is left of the surface, and one attack on the inhibitor.", "known_errors": "Such calculations failed our test of whether they predict a measured selectivity. A kinetic rule, which we fixed beforehand, turned their energies into a call of growth on one surface, on the other, or with no selectivity. It was right for 22 of 50 published cases (44%), where always saying “no selectivity” is right for 25. Of the 25 selective cases it got 6 and had 3 backwards, and it called 9 of the other 25 selective. Where all the functionals agreed it was right for 19 of 38. On 24 further cases it got 11, as does that same guess. This tests the slabs, the energies and that rule together, and says nothing of any one energy's accuracy. The simpler comparisons of rates that are given here weren't tested themselves, and neither they nor the methods' agreement should be read as a forecast of whether or where a film grows. Each surface is one small, ideal patch, which is taken to stay as it is. A rate is that of the most reactive site that was found, however scarce, so a face with few such sites can seem as reactive as one with many. Steps, grain boundaries, dirt, later reactions, the precursor's decomposition in the gas and the growth of nuclei are left out, so a ratio of first steps' rates isn't a film's selectivity. This method's transition states missed our check against measurements: r²SCAN+rVV10 put 18 of 19, mostly of small molecules on silicon and metals, lower against the gas than experiments do, and was off by 0.38 eV on average (76% of their mean size, or 3.7 decades in a rate at 250 °C), and rev-vdW-DF2 by 0.30 eV (59%). A second check judged r²SCAN+rVV10's mean errors by pass marks that we fixed beforehand. Its measurements are mostly of small molecules, and its desorptions mostly of weakly bound ones, near 200 K. The 55 free-energy barriers to desorption from metals were 22% off, mostly too high, which passes, but is no better than guessing one value for all (rev-vdW-DF2 was 30% off, mostly too low, and misses). Without Au and Ag r²SCAN+rVV10's error is 32%, which would miss. The 31 on bare oxides and graphite were 18% off, which passes (rev-vdW-DF2 was 29% off, and misses). The 20 prefactors of desorption were 1.5 decades off, mostly too high, which only just passes, but is no better than guessing one value for all. The 16 free-energy barriers to a first reaction on metals were 26% off, mostly too low, which misses (rev-vdW-DF2 was 26% off, mostly too low, and misses). The 14 free-energy barriers to a layer's decomposition on metals were 51% off, mostly too high, which misses, and is no better than guessing one value for all (rev-vdW-DF2 was 50% off, and misses). The worst was four times too high, in a perfect layer that left its fragments no free site, and 3 more layers gave no value. The 10 chances that a precursor reacts at a collision were 4.2 decades off, too high in 8, which misses, and is no better than guessing one value for all (rev-vdW-DF2 was 4.0 decades off, too high in 8, and misses). About half of those references are our estimates from the dose that saturates a face, whereas the calculation is for its best site. The 12 chances that H₂ or CH₄ reacts at a collision with a metal were 1.6 decades off, too high in 12, which passes (rev-vdW-DF2 was 1.0 decades off, too high in 10, and passes). The 43 full layers' densities were 27% off, which misses. On metals the outcome was right for 42 of 43 molecules that react on heating, and 18 of 27 that leave whole, which misses. Another 5 of its slowest cases hadn't ended. No rate was checked for a precursor of Mo, Ru or Hf, on a native oxide, or for any precursor on a layer. The Si₃N₄ slab isn't in its lowest form. The values here count from the slab as it was prepared, unless they say otherwise.", "definitions": "Energies are electronic ones, in eV, with no zero-point term. A binding energy, a top and a reaction energy count from the surface and the molecule apart, and are negative where they lie lower. A reaction's top is its highest saddle, or what stands in for one, and its products may lie higher still. Its barrier is that top above the whole molecule's bound state, as it's given. No barrier was searched between that state and the gas or a path's start, so the desorption barrier is taken as the binding's size. A reaction's values are those of the site where its path was followed, and its product may lie lower at another. A table of the fastest reaction's rates takes each method's own fastest at each temperature. But on a layer each reaction's way in from the gas was followed too, and gives the top where it's the harder step. A layer's loss counts from the intact layer, with any co-reactant apart. It's that of one of the better-held molecules, so a weaker one may go sooner, and the last ones later. A method that has no value for it is given r²SCAN+rVV10's in the fates. Those and the uptakes are a freshly dosed layer's, before any co-reactant. A star marks what is bound to the surface, and ·H a molecule or ligand that has taken up a hydrogen.", "rates": {"about": "Rates are by transition-state theory, from each named method's energies on r²SCAN+rVV10's structures, with a value for each temperature. The spread is the range of the methods' logarithms. rev-vdW-DF2 and optB88-vdW are close kin, so their agreement shows little. Gases are ideal, with their translation, rigid rotation, symmetry number and spin. Calculated vibrations are r²SCAN+rVV10's harmonic ones, of the whole molecule and of the surface's light atoms that it engages. A small imaginary one counts as real, and any under 50 cm⁻¹ is raised to that. Estimated vibrations come from a rule of ours, which turns a gas's rigid motions into soft vibrations and is fitted to calculated ones, so their prefactors are only typical ones. On 919 calculated states, most of them outside that fit, it misses the free energy's thermal part by 12% on average (about 13-fold in a rate at 280 °C), and by far more with bulky ligands, so it's shifted to match a like calculated state where there is one. For a bulky precursor that is bonded or reacting on an insulator's layer, that shift instead comes from fits of ours to how tightly its structure is held, made on about 4,000 calculated states. With each face left out in turn, they miss those states' thermal part by 5% on average (about threefold in a rate at 250 °C). They're less sure in the most crowded states, and at a top that is no saddle. On a conductor's layer the same fits are used, and are less sure, since they were made on insulators. They're corrected there by half of their mean miss on the clean face, for that precursor or else for others. Every site is taken to cover 0.2 nm², to match the calculated one, to ignore its neighbours and to trap each molecule that strikes it while it's empty. Desorption follows from that by detailed balance. “At once” marks a constant over kT/h, about 10¹³ s⁻¹, where this theory fails and no spread is given. A reaction's rate is how fast an unreacted site is converted for good, if that were its only reaction. A product can fall back until its by-product leaves, or until a further step uses it up, which is assumed to take a second. Only the time that a site spends unreacted is counted, so a rate can exceed that step's. A reaction with no barrier, whose product lies below the bound molecule, is taken straight from the gas, with no wait as that molecule, so its rate is an upper limit. A layer's group that leaves as a molecule counts as lost only once it's in the gas. An H atom that splits off an arriving molecule on a metal is assumed not to return. The rate includes the wait for a molecule, so it can't exceed the collisions, and methods that all reach that limit may still differ on the barrier. Tunnelling, other conformers and a weakly bound molecule's free gliding are left out, so the spread isn't the whole error. These are single steps on an ideal face, and not rates of growth.", "celsius": [150, 250, 350], "pressures_Pa": {"precursor": 10, "inhibitor": 100, "co-reactant": 100}}, "surfaces": {"Mo(110)": {"is": "bare Mo(110)", "work_function_eV": {"r²SCAN+rVV10": 4.74}}, "Si₃N₄": {"is": "amorphous Si₃N₄ with 4.3 NH₂ and 4.3 NH per nm²", "note": "This is one patch of 1.2 nm² of one glass, whose sites differ from each other and from other patches'. Its top has tetrahedra that share an edge, which may be unusually reactive.", "slab's_band_edges_from_the_vacuum_eV": {"r²SCAN+rVV10": {"highest_filled": -4.53, "lowest_empty": -0.76}, "HSE06-D3(BJ)": {"highest_filled": -5.15, "lowest_empty": -0.75}}}}, "precursor_on_the_clean_surfaces": {"Mo(110)": {"cell": "1.12 nm², 64 atoms before the gas, 3×3 k-points and 540 eV", "doubts": ["Some of these results are doubtful; see the notes after them."], "whole_molecule": {"held_by": "9 bonds between its C and the face's Mo, 4 bonds between its Mo and the face's Mo and 5 bonds between its O and the face's Mo", "shortest_distances_Å": {"its C to the face's Mo": 2.02, "its Mo to the face's Mo": 2.69, "its O to the face's Mo": 2.12}, "its_most_stretched_bond": "Mo–C, by 22%", "bader_charge_of_the_bound_molecule_e": -3.18, "binding_energy_eV": {"r²SCAN+rVV10": -5.35, "rev-vdW-DF2": -4.77, "optB88-vdW": -4.51, "spread": "0.84 eV (16%)"}, "vibrations": "calculated", "desorption": {"log10_prefactor_per_second_at_250_C": 20.0, "log10_rate_constant_per_second": {"r²SCAN+rVV10": [-44.3, -32.0, -23.7], "rev-vdW-DF2": [-37.4, -26.4, -19.0], "optB88-vdW": [-34.3, -23.9, -16.9], "spread": [10.0, 8.1, 6.8]}}}, "fastest_reaction_by_r²SCAN+rVV10_at_250_C": {"equation": "Mo(CO)₆ → Mo(CO)₅* + CO*", "doubts": ["Some of these results are doubtful; see the notes after them."], "sort": "scission of its Mo–CO bond", "lengths_at_its_top_Å": {"Mo–C, parting": 2.7}, "bader_charge_of_the_gas's_atoms_at_its_end_e": -3.06, "reaction_energy_eV": {"r²SCAN+rVV10": -5.92, "rev-vdW-DF2": -5.3, "optB88-vdW": -5.03, "spread": "0.89 eV (15%)"}, "vibrations": "calculated", "log10_prefactor_per_second_at_250_C": 12.5, "notes_on_the_results": {"doubts": ["One of its bonds parts where no saddle was located, so its saddle is that of another stage.", "Its reaction energy is that of a lower form of the product, to which no way was calculated."]}}, "notes_on_the_results": {"doubts": ["The bound molecule has a bond far longer than in the gas (Mo–C, by 22%), so it's only loosely called whole."]}}, "Si₃N₄": {"whole_molecule": {"held_by": "1 hydrogen bond between its O and the face's H", "shortest_distances_Å": {"its O to the face's H": 2.25}, "bader_charge_of_the_bound_molecule_e": -0.04, "binding_energy_eV": {"r²SCAN+rVV10": -0.55, "rev-vdW-DF2": -0.41, "optB88-vdW": -0.62, "HSE06-D3(BJ)": -0.67, "ωB97M-V": -0.6, "spread": "0.26 eV (47%)"}, "vibrations": "calculated", "desorption": {"log10_prefactor_per_second_at_250_C": 16.8, "log10_rate_constant_per_second": {"r²SCAN+rVV10": [11.6, 12.6, "at once"], "rev-vdW-DF2": ["at once", "at once", "at once"], "optB88-vdW": [10.7, 11.9, 12.7], "HSE06-D3(BJ)": [10.1, 11.4, 12.3], "ωB97M-V": [10.9, 12.1, 12.8]}}}, "fastest_reaction_by_r²SCAN+rVV10_at_250_C": {"equation": "Mo(CO)₆ → Mo(CO)₅* + CO", "sort": "loss of its CO to the gas", "lengths_at_its_top_Å": {"Mo–C, parting": 2.66, "Mo–N, forming": 2.89}, "reaction_energy_with_the_by_product_in_the_gas_eV": {"r²SCAN+rVV10": -0.04, "rev-vdW-DF2": 0.04, "optB88-vdW": -0.15, "HSE06-D3(BJ)": -0.2, "ωB97M-V": -0.19, "spread": "0.24 eV"}, "desorption_barrier_of_the_by_product_eV": {"r²SCAN+rVV10": 0.32, "rev-vdW-DF2": 0.29, "optB88-vdW": 0.37, "HSE06-D3(BJ)": 0.35, "ωB97M-V": 0.32, "spread": "0.08 eV (25%)"}, "vibrations": "calculated", "log10_prefactor_per_second_at_250_C": 12.6}, "other_reactions": [{"equation": "Mo(CO)₆ → MoC₆O₆(NH₂)*, with what it took from the face in brackets", "doubts": ["Some of these results are doubtful; see the notes after them."], "r²SCAN+rVV10": {"reaction_energy_eV": -0.6}, "notes_on_the_results": {"doubts": ["Its reaction energy is that of a lower form of the product, to which no way was calculated."]}}]}}, "inhibitor_on_the_clean_surfaces": {"Mo(110)": {"cell": "1.54 nm², 88 atoms before the gas, 3×3 k-points and 510 eV", "whole_molecule": {"held_by": "2 bonds between its S and the face's Mo", "shortest_distances_Å": {"its S to the face's Mo": 2.42}, "bader_charge_of_the_bound_molecule_e": -0.33, "binding_energy_eV": {"r²SCAN+rVV10": -2.55, "rev-vdW-DF2": -2.26, "optB88-vdW": -2.32, "spread": "0.29 eV (11%)"}, "vibrations": "calculated", "desorption": {"log10_prefactor_per_second_at_250_C": 19.8, "log10_rate_constant_per_second": {"r²SCAN+rVV10": [-10.4, -4.6, -0.7], "rev-vdW-DF2": [-7.0, -1.8, 1.6], "optB88-vdW": [-7.7, -2.4, 1.1], "spread": [3.4, 2.8, 2.3]}}}, "fastest_reaction_by_r²SCAN+rVV10_at_250_C": {"equation": "OctSH → C₈H₁₇S* + H*, by S–H scission", "doubts": ["Some of these results are doubtful; see the notes after them."], "sort": "scission of its S–H bond", "bader_charge_of_the_gas's_atoms_at_its_end_e": -1.21, "vibrations": "calculated", "notes_on_the_results": {"doubts": ["No barrier was found on the path to its product, so its rate is an upper limit.", "On its path the molecule comes near its periodic image, so the values include that contact."]}}, "other_reactions": [{"equation": "OctSH → C₈H₁₇S* + H*, by C–H scission"}]}, "Si₃N₄": {"cell": "2.33 nm², 210 atoms before the gas, 1×1 k-points and 510 eV", "whole_molecule": {"held_by": "1 hydrogen bond between its H and the face's N and 1 hydrogen bond between its S and the face's H", "shortest_distances_Å": {"its H to the face's N": 2.0, "its S to the face's H": 2.45}, "bader_charge_of_the_bound_molecule_e": -0.05, "binding_energy_eV": {"r²SCAN+rVV10": -1.03, "rev-vdW-DF2": -0.96, "optB88-vdW": -1.23, "HSE06-D3(BJ)": -1.2, "ωB97M-V": -1.08, "spread": "0.27 eV (26%)"}, "vibrations": "calculated", "desorption": {"log10_prefactor_per_second_at_250_C": 19.3, "log10_rate_constant_per_second": {"r²SCAN+rVV10": [8.1, 10.2, 11.7], "rev-vdW-DF2": [9.0, 11.0, 12.3], "optB88-vdW": [5.8, 8.4, 10.1], "HSE06-D3(BJ)": [6.1, 8.7, 10.4], "ωB97M-V": [7.6, 9.8, 11.3], "spread": [3.2, 2.6, 2.2]}}}, "fastest_reaction_by_r²SCAN+rVV10_at_250_C": {"equation": "NH₂* + OctSH → C₈H₁₇S* + NH₃", "sort": "condensation of its S–H with the face's N–H group", "lengths_at_its_top_Å": {"S–H, parting": 2.28, "H–N, forming": 1.03, "Si–S, forming": 2.82}, "reaction_energy_with_the_by_product_in_the_gas_eV": {"r²SCAN+rVV10": -0.42, "rev-vdW-DF2": -0.42, "optB88-vdW": -0.61, "HSE06-D3(BJ)": -0.62, "ωB97M-V": -0.49, "spread": "0.20 eV (48%)"}, "desorption_barrier_of_the_by_product_eV": {"r²SCAN+rVV10": 0.53, "rev-vdW-DF2": 0.5, "optB88-vdW": 0.55, "HSE06-D3(BJ)": 0.54, "ωB97M-V": 0.53, "spread": "0.05 eV (9%)"}, "vibrations": "calculated", "log10_prefactor_per_second_at_250_C": 11.8}, "other_reactions": [{"equation": "OctSH → C₈H₁₇S* + H*, by S–H scission, opening one of the face's Si–N bonds", "notes_on_the_results": {"doubts": ["At 250 °C its product mostly falls back."]}}]}}, "inhibitor_layers": {"Mo(110)": {"form": "a layer of C₈H₁₇S from OctSH, held by S–Mo bonds (OctSH → C₈H₁₇S* + ½ H₂)", "molecules_in_the_cell": 9, "molecules_per_nm2": 5.9, "height_Å": 12.6, "bonds_to_the_face": {"S–Mo": {"for_each_molecule": 3.0, "mean_Å": 2.52}}, "share_of_the_face_hidden_from_above": 1.0, "widest_opening_from_above_Å": 0.0, "widest_opening_with_one_missing_Å": 0.4, "energy_of_adding_the_first_eV": {"r²SCAN+rVV10": -3.51, "rev-vdW-DF2": -3.21, "optB88-vdW": -3.26, "spread": "0.30 eV (9%)"}, "loss_by_heat": {"equation": "C₈H₁₇S* → C₈H₁₇* + S*", "doubts": ["Some of these results are doubtful; see the notes after them."], "reaction_energy_eV": {"r²SCAN+rVV10": 0.24, "rev-vdW-DF2": 0.18, "optB88-vdW": 0.21, "spread": "0.06 eV (25%)"}, "vibrations": "calculated and estimated", "log10_rate_of_crossing_its_top_per_molecule_per_second": {"r²SCAN+rVV10": [5.1, 6.7, 7.7], "rev-vdW-DF2": [5.6, 7.1, 8.1], "optB88-vdW": [5.8, 7.2, 8.2], "spread": [0.7, 0.5, 0.5]}, "notes_on_the_results": {"doubts": ["By r²SCAN+rVV10 at 250 °C its product mostly falls back, so its rate of crossing is an upper limit on its decomposing by this path.", "In C₈H₁₇S* → C₈H₁₇* + S* nothing was followed to the gas. Its products lie where the path ended, which may be far above their lowest places. So the molecule may decompose nearly as fast as it crosses that top.", "The layer is crowded, in that its weakest molecule gains 0.5 eV less than a lone one in r²SCAN+rVV10. Any one molecule's loss can relieve that, so a fast loss may only thin the layer."]}}, "loss_by_H₂": {"equation": "C₈H₁₇S* + H₂ → OctSH + H*", "doubts": ["Some of these results are doubtful; see the notes after them."], "note": "Its top isn't given, as no sound one was located.", "reaction_energy_with_the_by_product_in_the_gas_eV": {"r²SCAN+rVV10": 2.83, "rev-vdW-DF2": 2.64, "optB88-vdW": 3.13, "spread": "0.49 eV (17%)"}, "vibrations": "calculated", "log10_rate_per_molecule_per_second": {"r²SCAN+rVV10": [-26.6, -17.5, -11.7], "rev-vdW-DF2": [-22.2, -14.2, -9.9], "optB88-vdW": [-27.1, -18.7, -13.8], "spread": [4.9, 4.5, 3.9]}, "notes_on_the_results": {"doubts": ["Its path passes through a minimum at -1.19 eV in r²SCAN+rVV10, and its rate includes the wait there, with another state's vibrations standing in for that minimum's.", "One of its bonds parts where no saddle was located, so its saddle is that of another stage.", "This is of H₂'s binding. No bound state of the whole molecule was found.", "The layer is crowded, in that its weakest molecule gains 0.5 eV less than a lone one in r²SCAN+rVV10. Any one molecule's loss can relieve that, so a fast loss may only thin the layer."]}}}, "Si₃N₄": {"form": "a layer of C₈H₁₇S from OctSH, held by S–Si bonds, in place of some of the face's NH₂ (OctSH + NH₂* → C₈H₁₇S* + NH₃)", "molecules_in_the_cell": 4, "molecules_per_nm2": 3.4, "height_Å": 8.1, "bonds_to_the_face": {"S–Si": {"for_each_molecule": 1.0, "mean_Å": 2.15}}, "share_of_the_face_hidden_from_above": 0.98, "widest_opening_from_above_Å": 0.9, "widest_opening_with_one_missing_Å": 1.9, "face's_protons_left_in_the_cell": {"N–H": 7}, "energy_of_adding_the_first_eV": {"r²SCAN+rVV10": -0.71, "rev-vdW-DF2": -0.7, "optB88-vdW": -0.92, "HSE06-D3(BJ)": -0.94, "ωB97M-V": -0.79, "spread": "0.24 eV (34%)"}, "notes_on_the_results": {"doubts": ["By r²SCAN+rVV10 this form wouldn't be taken up in 100 s at 100 Pa and then stay for a second, between 100 and 300 °C, so the layer may not form."]}}}, "precursor_on_a_full_layer": {"Mo(110)": {"note": "These take the layer as given, though r²SCAN+rVV10 doesn't show it to stay at 150 or 250 or 350 °C.", "cell": "1.54 nm², with 322 atoms in the slab and its layer, 2×2 k-points and a cutoff of 540 eV", "whole_molecule": {"held_by": "no bond or hydrogen bond, going by distances", "shortest_distances_Å": {"its O to an inhibitor's H": 2.61}, "height_of_its_Mo_above_the_undisturbed_layer's_highest_heavy_atom_Å": 3.9, "bader_charge_of_the_bound_molecule_e": -0.07, "binding_energy_eV": {"r²SCAN+rVV10": -0.38, "rev-vdW-DF2": -0.31, "optB88-vdW": -0.49, "spread": "0.18 eV (47%)"}, "vibrations": "estimated", "desorption": {"log10_rate_constant_per_second": {"r²SCAN+rVV10": ["at once", "at once", "at once"], "rev-vdW-DF2": ["at once", "at once", "at once"], "optB88-vdW": [11.9, 12.8, "at once"]}}}}, "Si₃N₄": "It wasn't calculated, since this layer isn't shown to stay at any of these temperatures, by any of the methods."}, "precursor_on_a_layer_with_one_molecule_missing": {"Mo(110)": "Its search failed, or found no lasting reaction though the full layer's did, so no value is given.", "Si₃N₄": "It wasn't calculated, since this layer isn't shown to stay at any of these temperatures, by any of the methods."}, "comparison": {"about": "These are calculated steps on ideal slabs, and no forecast of whether or where a film grows, even where the methods agree. A rule that we built on such steps called 22 of 50 published cases of selective deposition rightly (44%), where always saying “no selectivity” gets 25. What follows comes from the same states as the rates above. The precursor's uptake is how often an empty site gains it for at least a second. Where the bound molecule stays that long, every collision is assumed to count, less any that a calculated saddle before that state turns back. Otherwise it's the collisions times the chance of its likeliest reaction that leaves its central atom there. It has a range where a product can fall back or carry that atom off, or where the whole molecule, if it ignored its neighbours, would fill most sites but leaves within a second, as the further step that uses that state up takes a second or no time. Where r²SCAN+rVV10 has a by-product leave within that second, its calculated exit is the further step, and gives no range. By our own criterion the inhibitor stays where a lone molecule takes the layer's form within 100 s at 100 Pa, and then can't return to the gas within a second. A form that loses an H to a metal, or an acidic one to a bare metallic nitride's N or a metal's adsorbed O (whose hop to the metal is assumed), stays instead unless it's over 0.2 eV uphill in free energy, with that H adsorbed or gone as H₂ at 0.1 Pa, and always where we lack the H's energy. The layer is then taken to be complete, unless heat removes one of its molecules, or takes one over the top of a scission on a metal (other than a β hydrogen's), within a second, which may only thin it, and the precursor then has no rate. Nor has it where a form that wouldn't last crosses such a top, or loses one of two fragments other than H, sooner than it returns to the gas. Otherwise, where no form stays the surface is taken to be clean, though a few molecules may still break there, and where only another form does, whose layer wasn't calculated, the precursor has no rate. A layer is full by our own cut-off on what a further molecule gains, and a missing molecule's site is as it was before the inhibitor came. Further bonds, cross-links and reactions of a molecule's leftover ligands are left out, and only a few sorts of loss were searched. A form that has given off a by-product is assumed not to return, though on a hydroxylated oxide it might, by taking a neighbouring OH's proton.", "the_inhibitor's_fate": {"Mo(110)": {"r²SCAN+rVV10": ["thins or decomposes", "thins or decomposes", "thins or decomposes"], "rev-vdW-DF2": ["thins or decomposes", "thins or decomposes", "thins or decomposes"], "optB88-vdW": ["thins or decomposes", "thins or decomposes", "thins or decomposes"]}, "Si₃N₄": {"r²SCAN+rVV10": ["reacts too slowly to stay", "reacts too slowly to stay", "reacts too slowly to stay"], "rev-vdW-DF2": ["reacts too slowly to stay", "reacts too slowly to stay", "reacts too slowly to stay"], "optB88-vdW": ["reacts too slowly to stay", "reacts too slowly to stay", "reacts too slowly to stay"], "HSE06-D3(BJ)": ["reacts too slowly to stay", "reacts too slowly to stay", "reacts too slowly to stay"], "ωB97M-V": ["reacts too slowly to stay", "reacts too slowly to stay", "reacts too slowly to stay"]}}, "log10_of_the_precursor's_uptake_on_Mo(110)_over_that_on_Si₃N₄": {"without the inhibitor": {"r²SCAN+rVV10": [11.8, 10.3, 9.3], "rev-vdW-DF2": [13.2, 11.5, 10.3], "optB88-vdW": [10.4, 9.2, 8.4], "spread": [2.8, 2.3, 1.9]}}, "at_250_C": {"the inhibitor": "By r²SCAN+rVV10, on Mo(110) the inhibitor thins or decomposes, and on Si₃N₄ it reacts too slowly to stay. On Mo(110) heat breaks up a better-held molecule of the layer in very roughly 10^-7 s (C₈H₁₇S* → C₈H₁₇* + S*, +0.2 eV), though its fragments may rejoin. What that leaves can differ from the calculated gap. On Si₃N₄ the inhibitor would react in about 10^4.3 s, so a longer dose or a slightly lower barrier would leave some of it.", "without the inhibitor": "By r²SCAN+rVV10, on Mo(110) the precursor binds by 5.4 eV and stays, and is assumed to be taken up at every collision, which is an upper limit, as any barrier on its way in is left out. On Mo(110) its bound state already has a bond far longer than in the gas, and so is partly reacted. On Si₃N₄ the precursor is taken up by reacting (Mo(CO)₆ → Mo(CO)₅* + CO), at about 10^-6 s⁻¹. Its calculated uptake is at least tenfold faster on Mo(110) by all 3 methods."}}, "run_times": {"about": "Measured hours of all the calculations that this pair draws on, most of which other records share. A card is a GPU.", "programs": ["dft", "dft", "PET-MAD-S 1.6.0", "dft-python", "simple-dftd3 1.7"], "r²SCAN+rVV10": {"core_hours": 3573.68}, "rev-vdW-DF2": {"core_hours": 309.5}, "optB88-vdW": {"core_hours": 296.36}, "HSE06-D3(BJ)": {"core_hours": 49.65, "card_hours": 0.05}, "ωB97M-V": {"core_hours": 127.0, "card_hours": 0.09}, "searches, and other runs": {"core_hours": 1308.78, "card_hours": 0.32}}}